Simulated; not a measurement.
{"formula": "Ti3VGe2C2", "space_group": "P3m1", "property": "plasma frequency and Fermi velocity", "method": {"name": "r²SCAN", "program": "The DFT code and BoltzTraP2 26.3.1", "known_error": "In our tests on 28 metals, its plasma frequencies missed the measured ones by 13% in the median and were mostly too high, most of all in the magnets Fe and FeSn, at 1.7 and 2.6 times the measured."}, "notes": ["BoltzTraP2 interpolated the bands from 1661 irreducible k-points. The sums over the Fermi surface are at 300 K, without spin–orbit coupling. The plasma frequency is Drude's, unscreened. All electrons are taken to have one mean free path λ, which isn't calculated. Correlations that make electrons heavier are left out.", "These are the figures of the magnetic order that is given, and can change much with that order.", "The remaining notes are on the crystal's structure and ground state.", "r²SCAN can give a metal moments that are too large, or that the real one lacks, and can choose the wrong order."], "caution": "The crystal's structure or ground state is in some doubt; see the notes after the results.", "structure": {"cell": {"a": 3.059, "c": 12.721}, "sites": [["Ti", "1a", 0, 0, 0], ["Ti", "1a", 0, 0, 0.3269], ["Ti", "1b", "1/3", "2/3", 0.5097], ["V", "1b", "1/3", "2/3", 0.8254], ["Ge", "1a", 0, 0, 0.6724], ["Ge", "1b", "1/3", "2/3", 0.1636], ["C", "1c", "2/3", "1/3", 0.418], ["C", "1c", "2/3", "1/3", 0.9088]], "relaxed_in": "r²SCAN", "starting_structure": "a calculated one from the Open Quantum Materials Database"}, "values": {"plasma_frequency_eV": 4.29, "rms_fermi_velocity_1e5_m_per_s": 4.54, "resistivity_times_mean_free_path_1e-16_ohm_m2": 13.0, "lowest_plasma_frequency_eV": 3.24, "highest_plasma_frequency_eV": 4.73, "resistivity_times_mean_free_path_along_best_axis_1e-16_ohm_m2": 10.8, "resistivity_times_mean_free_path_along_worst_axis_1e-16_ohm_m2": 21.5, "spin_polarisation_of_current_percent": -9}, "ground_state": {"method": "r²SCAN", "program": "dft", "energy_above_hull_meV_per_atom": 11, "magnetic_order": "ferromagnetic", "kind_of_order_is_decided_in_this_method": false}, "notes_on_the_results": {"notes": ["The plasma frequency is 4.73 eV in the ab plane and 3.24 along c, with a root mean square of 4.29.", "The resistivity times λ is 10.8 × 10⁻¹⁶ Ω m² in the ab plane and 21.5 along c, with a harmonic mean of 13.0.", "The mean plasma frequency is 2.89 eV for the majority spin and 3.17 eV for the minority spin, which add in squares. In these sums the two spins have 0.22 and 0.22 states per eV and atom, with root-mean-square velocities of 4.34 and 4.72 × 10⁵ m/s. With one relaxation time, the current's spin polarisation is 9%, in favour of the minority spin.", "The remaining notes are on the crystal's structure and ground state.", "The magnetic order is undecided, since the lowest states are too close to rank with confidence."]}, "run_times": {"this_property": ["r²SCAN single point with band energies, 8 runs (8 atoms, 1,024 k-points, spin-polarised): from 16 s (bands at 100 k-points) to 75 s (bands at 830 k-points) on 16 vCPUs (AMD EPYC), summing to 4.5 min.", "BoltzTraP2, band interpolation and Boltzmann transport, 4 runs (8 atoms, 14 bands): from 10 s (100 irreducible k-points) to 21 s (1,661 irreducible k-points) on 4 vCPUs (AMD EPYC), summing to 52 s.", "Together these used 76 vCPU-minutes."]}}